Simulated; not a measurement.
{"formula": "Ag2GeS3", "space_group": "Cmc2_1", "property": "shifts of the vibrations at Γ with pressure", "method": {"name": "harmonic modes at Γ, from force constants by perturbation theory in r²SCAN, in cells with 2% less and more volume, with the shape and atoms relaxed", "program": "The DFT code, with our own scripts for the modes and their slopes", "known_error": "In our tests on 14 insulators without moments, half of 62 measured slopes, all under 10 cm⁻¹ per GPa, were met within 0.4, and nine in ten within 1.1."}, "notes": ["A Grüneisen parameter is −d ln ν/d ln V, and a slope is that times the frequency over the bulk modulus, both at zero pressure and 0 K.", "Under 50 cm⁻¹ neither a Grüneisen parameter nor a slope counts as a value, since a small error in the forces can change them much.", "In our tests, two codes' Grüneisen parameters differed by up to 0.15 for lines above 170 cm⁻¹, and mostly by up to 0.4 for those from 90 to 150, and none under 90 was compared. For a line near 90 cm⁻¹ that pressure softens fast, they were −5.9 and −4.4.", "Polar modes are taken at their transverse frequencies.", "The remaining notes are on the crystal's structure and ground state.", "r²SCAN puts Cu's and Ag's filled d levels too high, so such a compound's gap is typically 0.6 to 1.1 eV too narrow, and can close."], "structure": {"cell": {"a": 11.823, "b": 7.039, "c": 6.45}, "sites": [["Ag", "8b", 0.1553, 0.1472, 0], ["Ge", "4a", 0, 0.3411, 0.4718], ["S", "4a", 0, 0.3587, 0.8354], ["S", "8b", 0.1563, 0.196, 0.389]], "relaxed_in": "r²SCAN", "starting_structure": "a calculated one from the Materials Project"}, "values": {"highest_mode_slope_cm-1_per_GPa": 7.2, "highest_mode_gruneisen_parameter": 0.97, "least_gruneisen_parameter_of_modes_from_50_cm-1": 0.8, "modes": [{"frequency_cm-1": 26, "symmetry": "A2", "allowed_in": "Raman", "gruneisen_parameter": null, "slope_cm-1_per_GPa": null, "kinetic_energy_and_motion": "Ag 87%"}, {"frequency_cm-1": 95, "symmetry": "A1", "allowed_in": "Raman and infrared", "gruneisen_parameter": 1.4, "slope_cm-1_per_GPa": 2.4, "kinetic_energy_and_motion": "Ge 49%, Ag 37%"}, {"frequency_cm-1": 127, "symmetry": "A2", "allowed_in": "Raman", "gruneisen_parameter": 0.8, "slope_cm-1_per_GPa": 1.9, "kinetic_energy_and_motion": "Ge 41%, S 32%, Ag 27%"}, {"frequency_cm-1": 143, "symmetry": "A1", "allowed_in": "Raman and infrared", "gruneisen_parameter": 1.6, "slope_cm-1_per_GPa": 4.1, "kinetic_energy_and_motion": "Ge 55%, S 26%, Ag 19%"}, {"frequency_cm-1": 208, "symmetry": "A1", "allowed_in": "Raman and infrared", "gruneisen_parameter": 1.55, "slope_cm-1_per_GPa": 5.8, "kinetic_energy_and_motion": "S 76%"}, {"frequency_cm-1": 247, "symmetry": "A1", "allowed_in": "Raman and infrared", "gruneisen_parameter": 1.31, "slope_cm-1_per_GPa": 5.8, "kinetic_energy_and_motion": "S 83%"}, {"frequency_cm-1": 275, "symmetry": "A1", "allowed_in": "Raman and infrared", "gruneisen_parameter": 1.71, "slope_cm-1_per_GPa": 8.4, "kinetic_energy_and_motion": "S 86%; stretches Ge–S"}, {"frequency_cm-1": 325, "symmetry": "A1", "allowed_in": "Raman and infrared", "gruneisen_parameter": 1.54, "slope_cm-1_per_GPa": 9.0, "kinetic_energy_and_motion": "S 89%; stretches Ge–S"}, {"frequency_cm-1": 398, "symmetry": "A1", "allowed_in": "Raman and infrared", "gruneisen_parameter": 0.89, "slope_cm-1_per_GPa": 6.3, "kinetic_energy_and_motion": "S 82%, Ge 18%; stretches Ge–S"}, {"frequency_cm-1": 415, "symmetry": "A2", "allowed_in": "Raman", "gruneisen_parameter": 0.97, "slope_cm-1_per_GPa": 7.2, "kinetic_energy_and_motion": "S 65%, Ge 35%; stretches Ge–S"}], "other_modes_as_cm-1_and_gruneisen_parameter": [[57, 1.2], [62, 1.2], [72, 1.2], [97, 1.1], [114, 2.5], [172, 0.83], [178, 1.29], [187, 1.33], [223, 1.64], [224, 1.88], [229, 1.49], [230, 1.25], [237, 1.7], [245, 1.52], [302, 1.68], [340, 1.25], [377, 0.94], [414, 0.99]], "bulk_modulus_GPa": 56, "percent_change_of_axes_for_1_percent_of_volume": {"a": 0.54, "b": 0.18, "c": 0.28}}, "ground_state": {"method": "r²SCAN", "program": "dft", "energy_above_hull_meV_per_atom": 0, "magnetic_order": "none"}, "notes_on_the_results": {"notes": ["A separate calculation of its harmonic spectrum, by frozen waves, found no imaginary mode at its own wavevectors."]}, "run_times": {"this_property": ["r²SCAN relaxation in a fixed cell, 8 runs (12 atoms, 160 k-points): from 25 s (2 steps) to 1.8 min (7 steps) on 16 vCPUs, summing to 7.5 min.", "r²SCAN DFPT Γ-point phonons with their ground state, 4 runs (12 atoms): from 7.7 min (96 k-points) to 36 min (360 k-points) on 16 vCPUs, summing to 1.7 h.", "Together these used 30 vCPU-hours."]}}